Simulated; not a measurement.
{"fragment": "SiH3SiH2", "formula": "Si2H5", "covered_by": "(Cp)*, 6 in the cell, or 3.6 a nm²", "abbreviations": {"Cp": "cyclopentadienyl, C5H5"}, "face": "tetragonal MoSi₂(112)", "about": "Part of a network of reactions for the thermal atomic layer deposition of MoSi2 on itself. The slab was cut from the crystal at rev-vdW-DF2's lattice (a = 3.215, c = 7.867 Å), and is 8.3 Å thick, with its lowest 57% of atoms held and Si outermost. In rev-vdW-DF2 it had the lowest surface energy of 19 endings of 9 low-index faces that aren't polar, each in its smallest cell, at chemical potentials midway between those of the film's equilibria with its two neighbouring solids. In rev-vdW-DF2's tests of this slab with Cl, CO and an adatom, a finer k-mesh than the energies' moved an energy of adsorption by up to 0.02 eV (1.8%), a wider cell (where the site was the same) by 0.03 eV (2.3%), and more held layers by 0.09 eV (7.4%), where the percentages are of those energies' mean size. Its outer atoms shift off their symmetric places, in patterns that lie within 0.02 eV a cell of one another. The film is taken to be this form of the crystal, though it may grow in another, or be amorphous.", "method": "Plane-wave PAW DFT in our DFT code. rev-vdW-DF2 made the structures and vibrations, from starts that learned potentials proposed, and r²SCAN+rVV10, optB88-vdW and RPBE are single points on those structures. optB88-vdW is close kin to rev-vdW-DF2, so their agreement shows little. RPBE has no dispersion, so it binds large fragments too weakly, to the slab and to each other. A star marks what is adsorbed. Energies are electronic, with no zero-point energy unless they say so. PET-MAD ran with D3 dispersion. The slab is Mo32Si80, with its lowest 64 atoms held, in a cell of 1.65 nm² by 27.5 Å, with a dipole correction. Its k-mesh is 2×2 shifted for structures and 2×2 shifted for energies, which are extrapolated from a Gaussian smearing of 0.2 eV. Each energy had a search for lower electronic states. rev-vdW-DF2's also tested for a magnet, and the other methods have spin only where it found one. In a bond or a structure the slab's atoms are marked (s) and the layer's (l), and z is from the slab's highest atom under the layer alone. Atoms count as bonded within 1.22 times the sum of their covalent radii plus 0.1 Å, and hollows of different stacking aren't told apart. Wavenumbers are with the slab held still, so by the reduced mass the stretch of a bond to one of its atoms is too low, by up to about half where that atom is much the lighter. The layer is held still too, so the stretch of a heavy atom's bond to one of its light atoms can be several times too low. The layer's copies are spectators, and whatever the equation names is added to them. Every structure has that same count, which stay whole on the slab but are arranged anew, and its energy is taken against the layer alone, as its own search arranged it, which needn't be the lowest way. What is added can squeeze the spectators into the rest of a small cell, which can cost more than on a wide face at this coverage. Only a metal atom that is added, bare or in a complex, may bond to spectators, and not if one of its ligands is their like. Any other bond to one counts as another species, and so as another step. Whether such a layer would form, or last at a process's temperature, isn't tested here.", "the_layer_alone_in_rev-vdW-DF2": {"copies_by_their_bonds": {"C to 1 Si": 6}}, "known_errors": ["Against 9 binding energies of H, O and small molecules on Ru, Rh and Ir, derived from measurements, the mean absolute error was 0.33 eV (29% of the mean size) in rev-vdW-DF2, 0.49 (43%) in r²SCAN+rVV10, 0.33 (29%) in optB88-vdW and 0.29 (25%) in RPBE. In rev-vdW-DF2, all of them were too strong. RPBE's error is mostly that of NH₃ and two alkanes, which it binds too weakly or not at all. In rev-vdW-DF2, 7 differences between them of over 0.2 eV (0.61 on average) were 25% off, and 100% had the right sign. So rev-vdW-DF2 missed our pass mark (0.2 eV and 25%, with differences under 50% off and 85% right in sign). Trends between faces are barely tested. No measured case had a halogen, a precursor or a large ligand, or was on Mo or a compound.", "That check is of clean faces. Among spectators only two values were checked, water's binding among O on Ru and CO's barrier to burning among O on Rh (with 0.44 of a layer, against the measured 0.5), and the mean absolute error was 0.18 eV (20% of the mean size) in rev-vdW-DF2, 0.33 (37%) in r²SCAN+rVV10, 0.18 (21%) in optB88-vdW and 0.27 (30%) in RPBE. These are too few for a pass.", "A lower arrangement may exist. A fragment that is no step's reactant has seldom had such a start.", "Of 161 random states and tops on covered faces, a search twice as long from another seed found one lower by over 0.1 eV for 29 (18%), by 1.12 eV at most, and only a higher one for 25. It found one for 1 of the 2 that had none.", "In 14 random cases with no spin in the narrower cells, VASP's r²SCAN+rVV10 gave the saddles' heights over their two ends within 0.008 eV of this program's on average (1.0% of their mean size), and 0.04 eV at worst."], "search": "The learned potential PET-MAD relaxed 72 starts, and then 48 changes to the lowest. Some were set aside, as it bonded to a spectator (15 starts); it broke up (3 starts); two spectators came within bonding distance (3 starts); one of the slab's atoms left its site (1 start). Another learned potential relaxed the lowest again. DFT relaxed 4 of the proposed structures.", "reaction": "2 SiH4(g) → SiH3SiH2* + 1.5 H2(g)", "its_energy_eV": {"covered": {"rev-vdW-DF2": 0.11, "r²SCAN+rVV10": 0.08, "optB88-vdW": 0.03, "RPBE": 1.28, "range": "1.25 eV, 333% of their mean size (0.08 eV without RPBE)", "signs": "too near zero to tell"}, "clean": {"rev-vdW-DF2": -0.91, "r²SCAN+rVV10": -0.96, "optB88-vdW": -0.94, "RPBE": -0.37}}, "rise_from_the_clean_face_eV": {"rev-vdW-DF2": 1.02, "r²SCAN+rVV10": 1.04, "optB88-vdW": 0.97, "RPBE": 1.65, "range": "0.68 eV, 58% of their mean size (0.07 eV without RPBE)", "signs": "agree"}, "in_rev-vdW-DF2": {"bonded": "Si to 1 Si", "bonded_on_the_clean_face": "Si to 1 Si", "bonds_to_the_slab_Å": {"Si1–Si(s)": [2.4]}, "own_bonds_Å": {"Si1–H2": 1.48, "Si1–H3": 1.5, "Si1–Si4": 2.38, "Si4–H5": 1.49, "Si4–H6": 1.49, "Si4–H7": 1.5}, "bader_charge_e": -0.02, "bader_charges_e": {"Si1": 1.25, "H2": -0.64, "H3": -0.64, "Si4": 1.94, "H5": -0.65, "H6": -0.64, "H7": -0.65}, "work_function_eV": {"the_layer_alone": 4.54, "with_it": 4.62}, "wavenumbers_cm-1": "68 101 134 167 193 232 382 422 487 492 647 672 846 890 911 920 2129 2135 2155 2173 2238", "to_the_nearest_spectators_Å": ["H2–H(l) 1.80", "H3–H(l) 2.28", "H5–H(l) 2.56"], "structure_Å": "Si1 0.00 0.00 2.30; H2 0.39 -1.43 2.24; H3 1.28 0.75 2.48; Si4 -1.05 0.21 4.42; H5 -2.54 0.24 4.41; H6 -0.55 1.45 5.11; H7 -0.61 -0.97 5.23; Si(s) -0.64 0.29 0.01; H(l) 1.23 -2.97 1.83; H(l) 1.15 2.94 1.83; H(l) -4.80 1.38 4.04"}, "notes": ["Some of the clean face's values are from a cell of another width."], "run_times": ["a search for a fragment's layers with the learned potential PET-MAD (212 atoms): 7,600 s on 16 vCPUs (AMD EPYC).", "anneals by molecular dynamics, and relaxations with a learned potential, and not DFT (172 atoms): 122 s on one shared H100.", "relaxations with a learned potential, and not DFT, 2 runs (172 to 179 atoms): 2 to 3 s each on one shared H100.", "rev-vdW-DF2 relaxation of a slab in our DFT code, 9 runs (172 to 179 atoms): 247 to 815 s each on 16 vCPUs (AMD EPYC, Intel Xeon).", "rev-vdW-DF2 single point on a slab in our DFT code, with a search for lower electronic states, 3 runs (172 to 179 atoms): 104 to 782 s each on 16 vCPUs (AMD EPYC, Intel Xeon).", "a search for a fragment's poses with the learned potential PET-MAD (119 atoms): 197 s on 16 vCPUs (Intel Xeon).", "a search for a fragment's poses among spectators with the learned potential PET-MAD (179 atoms): 2,095 s on 16 vCPUs (Intel Xeon).", "r²SCAN+rVV10 single point on a slab in our DFT code, with a search for lower electronic states, 2 runs (172 to 179 atoms): 201 to 374 s each on 16 vCPUs (AMD EPYC, Intel Xeon).", "optB88-vdW single point on a slab in our DFT code, with a search for lower electronic states, 2 runs (172 to 179 atoms): 65 to 79 s each on 16 vCPUs (AMD EPYC, Intel Xeon).", "RPBE single point on a slab in our DFT code, with a search for lower electronic states, 2 runs (172 to 179 atoms): 39 to 59 s each on 16 vCPUs (AMD EPYC).", "rev-vdW-DF2 force constants of an adsorbate by finite differences in our DFT code, 2 runs (179 atoms): 361 to 611 s each on 16 vCPUs (AMD EPYC, Intel Xeon)."]}